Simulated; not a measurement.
{"formula": "PbO", "space_group": "P4/nmm", "property": "Seebeck coefficient against doping and temperature", "of": {"carriers": "holes"}, "method": {"name": "Boltzmann equation at a constant relaxation time, on HSE06's bands with spin–orbit coupling, as our own script fitted them to its levels and r²SCAN's", "program": "The DFT code and BoltzTraP2 26.3.1", "known_error": "In our only tests with gaps over 1 eV in r²SCAN, on three oxides and TiCoSb, whose gaps reach 2.2 eV, it fell short of all 14 measured coefficients, typically by a third."}, "notes": ["BoltzTraP2 interpolated the bands from 144 k-points that symmetry leaves distinct, and misses further points near the edges by about 1 meV.", "Each mass is that of one parabolic band with as many holes and the same conductivity or Seebeck coefficient.", "The values without an axis are for grains of all orientations side by side.", "While one sign of carrier conducts, the coefficient depends on how the relaxation time changes with energy, and not on its length. The second set of values has scattering in proportion to the density of states, which in doped crystals missed measurements by more, nearly always falling short, and sometimes had the wrong sign.", "The highest power factor is sought among the dopings of 10¹⁷ to 10²¹ per cm³ that give the coefficient the carriers' own sign, and leave the Fermi level within 0.5 eV of the gap.", "Doping only moves the Fermi level in the static crystal's bands, which is crude at 10²¹ per cm³. Phonon drag and polarons are left out, and whether the crystal can be so doped or so heated isn't calculated.", "The remaining notes are on the crystal's structure and ground state.", "The gap in r²SCAN+rVV10 is typically 20 to 30% too narrow, by our tests."], "caution": "Some of these results are doubtful; see the notes after them.", "structure": {"origin_choice": 2, "cell": {"a": 3.978, "c": 5.012}, "sites": [["Pb", "2c", 0.25, 0.25, 0.2363], ["O", "2a", 0.75, 0.25, 0]], "relaxed_in": "r²SCAN+rVV10", "starting_structure": "a measured one from the Crystallography Open Database"}, "values": {"net_doping_per_cm3": [1e+18, 1e+19, 1e+20, 1e+21], "seebeck_coefficient_microvolt_per_K": {"300 K": [615, 417, 218, 50], "600 K": [678, 479, 281, 93], "900 K": [715, 516, 318, 125]}, "seebeck_coefficient_with_scattering_by_density_of_states_microvolt_per_K": {"300 K": [611, 413, 215, 45], "600 K": [670, 472, 273, 83], "900 K": [704, 505, 307, 111]}, "seebeck_coefficient_by_axis_microvolt_per_K": {"a": {"300 K": [640, 442, 240, 57], "600 K": [698, 500, 300, 103], "900 K": [733, 534, 335, 136]}, "c": {"300 K": [601, 402, 205, 43], "600 K": [662, 463, 265, 81], "900 K": [698, 500, 302, 112]}}, "conductivity_over_relaxation_time_1e18_per_ohm_m_s": {"300 K": [0.017, 0.17, 1.8, 21], "600 K": [0.019, 0.19, 1.9, 22], "900 K": [0.02, 0.2, 2.0, 22]}, "conductivity_over_relaxation_time_by_axis_1e18_per_ohm_m_s": {"a": {"300 K": [0.0093, 0.093, 1.0, 16], "600 K": [0.012, 0.12, 1.3, 17], "900 K": [0.014, 0.14, 1.5, 18]}, "c": {"300 K": [0.033, 0.33, 3.3, 32], "600 K": [0.032, 0.32, 3.2, 31], "900 K": [0.032, 0.32, 3.2, 31]}}, "undoped_seebeck_coefficient_microvolt_per_K": {"900 K": -628}, "undoped_seebeck_coefficient_with_scattering_by_density_of_states_microvolt_per_K": {"900 K": -982}, "undoped_seebeck_coefficient_by_axis_microvolt_per_K": {"a": {"900 K": -773}, "c": {"900 K": -342}}, "undoped_conductivity_over_relaxation_time_1e18_per_ohm_m_s": {"900 K": 0.00011}, "undoped_conductivity_over_relaxation_time_by_axis_1e18_per_ohm_m_s": {"a": {"900 K": 0.00011}, "c": {"900 K": 0.00011}}, "undoped_carriers_of_each_sign_per_cm3": {"900 K": 1200000000000000.0}, "fermi_level_below_the_valence_band_top_eV": {"300 K": [-0.13, -0.07, 0.0, 0.17], "600 K": [-0.29, -0.17, -0.05, 0.17], "900 K": [-0.47, -0.29, -0.11, 0.16]}, "conductivity_mass_in_electron_masses": {"300 K": [1.7, 1.6, 1.6, 1.3], "600 K": [1.5, 1.5, 1.5, 1.3], "900 K": [1.4, 1.4, 1.4, 1.3]}, "seebeck_mass_in_electron_masses": {"300 K": [2.6, 2.6, 2.4, 1.7], "600 K": [2.1, 2.1, 2.0, 1.6], "900 K": [1.9, 1.8, 1.8, 1.6]}, "highest_power_factor_over_relaxation_time_1e10_W_per_m_K2_s": {"300 K": 9.3, "600 K": 22, "900 K": 35}, "doping_at_that_power_factor_per_cm3": {"300 K": 2e+20, "600 K": 4e+20, "900 K": 7e+20}, "seebeck_coefficient_at_that_power_factor_microvolt_per_K": {"300 K": 157, "600 K": 154, "900 K": 155}, "gap_of_these_bands_eV": 1.83}, "ground_state": {"method": "r²SCAN+rVV10", "program": "dft", "energy_above_hull_meV_per_atom": 0, "magnetic_order": "none"}, "notes_on_the_results": {"notes": ["The bands are r²SCAN's, corrected by a fit to HSE06's own levels at 63 k-points. Near the edges the fit misses a point that is left out of it by about 1 meV, on average.", "The bands have a gap of 1.83 eV, against a gap of 1.48 eV in r²SCAN with spin–orbit coupling.", "Within 0.3 eV of their top, the valence bands have maxima at Γ (one valley).", "The undoped values hang on the gap, and the coefficient above all on the assumption that electrons and holes have the same relaxation time. At 900 K they hold only for a perfect crystal, since a real one's defects can outnumber so few carriers. At 900 K the coefficient can be tens of μV/K off, since the sums count no state over 18 kT from the Fermi level. At 300 and 600 K the gap is too wide for the sums to give them."]}, "run_times": {"this_property": ["r²SCAN single point, 2 runs (4 atoms): 2 s (108 k-points) and 2 s (490 k-points) on 4 vCPUs.", "r²SCAN single point with band energies, 2 runs (4 atoms, 108 k-points): 2 s (bands at 13 k-points) and 3 s (bands at 89 k-points) on 4 vCPUs.", "r²SCAN+SOC single point with band energies, 5 runs (4 atoms, 108 k-points): from 6 s (bands at 15 k-points) to 20 s (bands at 102 k-points) on 4 vCPUs, summing to 59 s.", "Gaussian-process model of a hybrid's correction to the bands, 3 runs: 1 s each on 4 vCPUs (AMD EPYC), summing to 3 s.", "HSE06+SOC single point with band energies, 2 runs (4 atoms, 64 k-points, light settings): 96 s (bands at 20 k-points) and 3.0 min (bands at 28 k-points) on 16 vCPUs (AMD EPYC).", "BoltzTraP2, band interpolation and Boltzmann transport (4 atoms, 3 bands, 144 irreducible k-points): 12 s on 4 vCPUs (AMD EPYC).", "BoltzTraP2, band interpolation and search for valleys (4 atoms, 3 bands, 144 irreducible k-points): 12 s on 4 vCPUs (AMD EPYC).", "Together these used 80 vCPU-minutes."]}}